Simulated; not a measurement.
{"formula": "Ba3CaSn2O6", "space_group": "P-3m1", "property": "orbital make-up of the electronic states", "method": {"name": "r²SCAN, with Löwdin's projections of the states", "program": "our DFT code", "known_error": "In our tests on 61 crystals, our DFT code and VASP agreed within 0.05 eV on a centre and 1 point on a share nine times in ten, but another choice of orbitals often changes a share by 10 to 60% of itself, and typically moves a centre by 0.1 eV, or by 0.3 for an early metal's d and 0.7 for a metal's p."}, "notes": ["Our DFT code projects the states on free atoms' orbitals, made orthogonal by Löwdin's method, and our own script averages over energy, so counts and shares are approximate.", "A shell's centre is the mean energy of the middle 80% of its filled states, over all its element's atoms, and its marks are the means around their 10% and 90% points. Its count includes its share of the bonds, so a formally empty shell has one too.", "What a shell has below the lowest energy that is counted, as in the 2s bands of N, O and F, is left out, so its count can be short.", "Energies are from the valence-band top, and states are counted down to −12 eV, or −17 for Ba 5p and Sn 5s. A shell may have gaps between its marks, so its centre is a mean and needn't be a level. Weight in a distant band can pull a mark far out, and the centre too.", "The shares of the highest filled and the lowest empty state are means over any states that are degenerate with them. Those within 0.3 eV can differ, since a flatter band nearby can outweigh that state.", "The rest of the states lies in shells that aren't named, such as most elements' outer s, or in no orbital, as between the atoms. Most metals' empty p shells aren't projected on, so their neighbours' counts and shares take in part of that weight.", "The empty d shells of Ba and Ca are projected on for the shares, and not for the counts.", "The d shells of Ba and Ca are wide enough to take in part of the neighbours' states, so their weight in the filled states can be too high.", "These states are calculated without spin–orbit coupling, which would split Ba 5p and Sn 5p.", "The remaining notes are on the crystal's structure and ground state.", "The gap in r²SCAN is typically 20 to 30% too narrow, by our tests."], "structure": {"cell": {"a": 6.116, "c": 7.067}, "sites": [["Ba", "1a", 0, 0, 0], ["Ba", "2d", "1/3", "2/3", 0.3766], ["Ca", "1b", 0, 0, 0.5], ["Sn", "2d", "1/3", "2/3", 0.8531], ["O", "6i", 0.1731, 0.8269, 0.6963]], "relaxed_in": "r²SCAN", "starting_structure": "a calculated one from the Alexandria database"}, "values": {"filled_shells": {"Ba 5p": {"electrons_per_atom": 5.9, "centre_eV": -12.02, "lower_mark_eV": -12.3, "upper_mark_eV": -11.7}, "Sn 5s": {"electrons_per_atom": 1.3, "centre_eV": -4.84, "lower_mark_eV": -6.5, "upper_mark_eV": -0.5}, "Sn 5p": {"electrons_per_atom": 1.5, "centre_eV": -2.54, "lower_mark_eV": -3.7, "upper_mark_eV": -0.5}, "O 2p": {"electrons_per_atom": 5.2, "centre_eV": -2.27, "lower_mark_eV": -4.1, "upper_mark_eV": -1.2}}, "shares_within_0.3_eV_of_the_valence_band_top_percent": {"O 2p": 37, "Sn 5p": 26, "Sn 5s": 20, "Ba 5d": 12, "Ca 3d": 1, "the rest": 4}, "shares_within_0.3_eV_of_the_conduction_band_bottom_percent": {"Ba 5d": 35, "Sn 5p": 31, "O 2p": 18, "Ca 3d": 1, "the rest": 15}, "shares_of_the_highest_filled_state_percent": {"O 2p": 33, "Sn 5p": 31, "Sn 5s": 22, "Ba 5d": 10, "the rest": 4}, "shares_of_the_lowest_empty_state_percent": {"Sn 5p": 36, "Ba 5d": 28, "O 2p": 14, "Ca 3d": 1, "the rest": 20}}, "ground_state": {"method": "r²SCAN", "program": "our DFT code", "energy_above_hull_meV_per_atom": 0, "magnetic_order": "none"}, "notes_on_the_results": {"notes": ["The highest energy at which Ba 5p holds most of the states is −11.58 eV, and the next band begins 4.70 eV above that."]}, "run_times": {"this_property": ["Our DFT code, r²SCAN single point with density of states, 2 runs (12 atoms, 100 k-points, 968-point k-mesh for the density of states): 12 to 15 s each on 16 vCPUs (AMD EPYC).", "Of these, the runs added for the analysis of the shells (methods run: r²SCAN) used 3.2 vCPU-minutes.", "Of these, the runs added for the analysis of the band edges (methods run: r²SCAN) used 4.0 vCPU-minutes.", "A calculation may also rest on runs that weren't added for it."]}}